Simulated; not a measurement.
{"formula": "C6H12ClCuNO5", "space_group": "Cc", "property": "surface energy and band edges", "of": {"face": "(0 1 0)", "termination": "H, with Cl at 0.13 Å, O at 0.37 Å, CuCH2 at 0.82 Å, H at 1.07 Å, OH at 1.27 Å, N at 1.61 Å, O at 1.71 Å, C at 2.03 Å, C at 2.38 Å and C2H2 at 2.63 Å beneath it as cut"}, "method": {"name": "r²SCAN+rVV10 on a slab, with HSE06 for the band edges that are marked so", "program": "dft", "known_error": "Magnets with a gap are untested, and on ten faces of other crystals ionisation energies were on average 0.8 eV too low in r²SCAN and 0.4 eV off in HSE06, and up to 1.7 and 1.1 too low."}, "notes": ["The slab was started in the crystal's magnetic order, and no other was tried at the face.", "Layers, chains or molecules can stay where the learned potential left them, with forces under the limit, so the outer atoms' moves are unsure.", "The moments are sizes, for each element's outermost atoms, however deep those lie. Each is within a sphere whose radius is about 0.4 of its atom's shortest bond, so a change in that bond at the face changes the value by that alone.", "The cut breaks 4.5 Cu–Cl (2.70 Å) bonds per nm², for the two new faces together.", "The slab's atoms weren't shaken in DFT, so any distortion that orders the orbitals at the face may have been missed. In our tests with a U on six faces whose ions have a choice of orbitals, shaking lowered two surface energies, by 12 and 23%.", "The slab is bare and stoichiometric. A learned potential (PET-OMat) chose its cut and starting positions, from which r²SCAN+rVV10 relaxed it, with its middle held. A reconstruction may have been missed.", "The remaining notes are on the crystal's structure and ground state.", "r²SCAN binds monovalent Cu in oxides too weakly against divalent Cu and the metal, by about 0.1 eV for each Cu atom in our test against measurement. So it makes Cu₂O unstable against CuO and Cu, though the real one is stable. r²SCAN binds monovalent Cu in halides too weakly against divalent Cu and the metal, by 0.3 to 0.5 eV for each Cu atom in our tests against measurement. So it makes the real CuCl, CuBr and CuI unstable, and halides with less Cu too stable.", "Without a U, the gap in r²SCAN+rVV10 of a compound with moments on an open d shell can be several times too narrow.", "r²SCAN+rVV10 can choose the wrong magnetic order, or give one to a crystal that really has none."], "caution": "The crystal's structure or ground state is in some doubt; see the notes after the results.", "values": {"surface_energy_J_per_m2": 0.19, "ionisation_energy_eV": 6.79, "electron_affinity_eV": 5.15, "ionisation_energy_hse06_eV": 7.83, "electron_affinity_hse06_eV": 4.08, "gap_at_face_eV": 1.64, "tensile_surface_stress_averaged_over_directions_N_per_m": 0.0, "outer_atoms_move_out_from_slab_middle_A": {"H": 0.03}, "moment_within_spheres_of_topmost_atoms_μB": {"Cu": 0.65}, "their_moment_within_spheres_in_the_crystal_μB": {"Cu": 0.65}}, "structure": {"cell": {"a": 7.863, "b": 19.815, "c": 5.994, "beta": 109.52}, "sites": [["N", "4a", 0.0002, 0.116, -0.0005], ["H", "4a", 0.0062, 0.0771, 0.1142], ["H", "4a", 0.0468, 0.2309, 0.5459], ["H", "4a", 0.1638, 0.2454, 0.9618], ["H", "4a", 0.1844, 0.0745, 0.5814], ["H", "4a", 0.2342, 0.1966, 0.332], ["H", "4a", 0.2841, 0.0348, 0.0559], ["H", "4a", 0.3045, 0.2033, 0.8303], ["H", "4a", 0.3672, 0.3359, 0.7116], ["H", "4a", 0.3968, 0.0891, 0.9155], ["H", "4a", 0.4471, 0.0992, 0.5287], ["H", "4a", 0.4326, 0.1721, 0.2732], ["H", "4a", 0.4355, 0.2813, 0.5272], ["Cu", "4a", 0.3871, 0.4231, 0.1759], ["C", "4a", 0.1769, 0.1998, 0.8641], ["C", "4a", 0.1859, 0.1372, 0.0174], ["C", "4a", 0.1949, 0.3353, 0.3533], ["C", "4a", 0.2663, 0.0764, 0.9317], ["C", "4a", 0.2996, 0.1551, 0.2715], ["C", "4a", 0.3811, 0.3313, 0.5373], ["O", "4a", 0.0299, 0.1947, 0.6481], ["O", "4a", 0.0756, 0.2963, 0.3669], ["O", "4a", 0.1445, 0.0535, 0.706], ["O", "4a", 0.1686, 0.3789, 0.1867], ["O", "4a", 0.32, 0.0985, 0.4245], ["Cl", "4a", 0.2752, 0.4585, 0.8034]], "relaxed_in": "r²SCAN+rVV10", "starting_structure": "a measured one from the Crystallography Open Database", "slab": {"atoms": 156, "thickness_A": 29.7, "surface_cell": {"a": 5.99, "b": 7.86, "gamma": 109.5}}}, "ground_state": {"method": "r²SCAN+rVV10", "program": "dft", "energy_above_hull_meV_per_atom": 194, "magnetic_order": "ferromagnetic", "kind_of_order_is_decided_in_this_method": false}, "notes_on_the_results": {"notes": ["The remaining notes are on the crystal's structure and ground state.", "The magnetic order is undecided, since the lowest states are too close to rank with confidence."]}, "run_times": {"this_property": ["The learned potential PET-OMat, first guess at the structure, which DFT may not use (52 atoms): 32 s on 4 vCPUs (AMD EPYC).", "The learned potential PET-OMat, screening and relaxations of candidate slabs, 4 runs: from 11 s (at most 96 atoms) to 11 min (at most 200 atoms, 12 faces) on 16 vCPUs (AMD EPYC), summing to 17 min.", "r²SCAN+rVV10 relaxation in a fixed cell, 2 runs (9 k-points, spin-polarised, cell with vacuum): 9.0 min (156 atoms, 3 steps) and 11 min (104 atoms, 9 steps) on 16 vCPUs (AMD EPYC).", "r²SCAN+rVV10 single point, 7 runs (spin-polarised): from 71 s (104 atoms, 6 k-points, cell with vacuum) to 61 min (260 atoms, 6 k-points, cell with vacuum) on 16 vCPUs, summing to 89 min.", "r²SCAN+rVV10 single point (260 atoms, 35 k-points, spin-polarised, cell with vacuum): 90 min on 32 vCPUs (AMD EPYC).", "r²SCAN+rVV10 single point with band energies, 2 runs (spin-polarised): 53 s (52 atoms, 24 k-points, bands at 1 k-point) and 14 min (156 atoms, 12 k-points, bands at 29 k-points, cell with vacuum) on 16 vCPUs.", "HSE06 single point with band energies (52 atoms, 24 k-points, bands at 3 k-points, spin-polarised): 9.5 min on 16 vCPUs (Intel Xeon).", "HSE06 single point (104 atoms, 6 k-points, spin-polarised, cell with vacuum): 51 min on 16 vCPUs (Intel Xeon).", "Together these used 101 vCPU-hours.", "These runs were for 2 cuts of its faces together."]}}